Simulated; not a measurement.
{"formula": "SrCo2(HAsO4)(AsO4)(OH)·H2O", "space_group": "P2_1/c", "property": "refractive index and optical absorption", "method": {"name": "r²SCAN+U by independent particles, moved to HSE06's gap, without excitons, local fields, phonons or spin–orbit coupling", "program": "dft", "known_error": "We have no test on magnets, and in our tests on 54 other crystals with direct gaps over 1.2 eV, it missed the refractive index measured below the gap by 3% on average."}, "notes": ["In a magnet one shift for all transitions is crude, and those within an ion's own shell, which colour many such crystals, are missing.", "The onsets share the error of HSE06's gap. In our tests on 44 magnetic insulators of 3d metals, HSE06 missed the measured gap, mostly an edge of absorption, by 0.7 eV on average, and was usually too wide.", "The remaining notes are on the crystal's structure and ground state.", "In our tests on oxides, the gap in r²SCAN with a U missed measured ones by 0.5 eV on average, and was about as often too wide as too narrow.", "r²SCAN+U can choose the wrong magnetic order, or give one to a crystal that really has none."], "caution": "The crystal's structure or ground state is in some doubt; see the notes after the results.", "structure": {"cell": {"a": 7.505, "b": 12.907, "c": 9.105, "beta": 114.16}, "sites": [["Sr", "4e", 0.4948, 0.1297, 0.2448], ["Co", "2a", 0, 0, 0], ["Co", "2c", 0, 0, 0.5], ["Co", "4e", 0.0084, 0.2492, 0.0042], ["H", "4e", 0.0619, 0.1249, 0.2919], ["H", "4e", 0.1768, 0.6285, 0.3868], ["H", "4e", 0.2604, 0.1275, 0.4626], ["H", "4e", 0.3896, 0.5855, 0.5988], ["As", "4e", 0.2826, 0.1184, 0.8212], ["As", "4e", 0.281, 0.6331, 0.8305], ["O", "4e", 0.0494, 0.6238, 0.388], ["O", "4e", 0.1152, 0.1243, 0.4157], ["O", "4e", 0.1176, 0.6232, 0.9161], ["O", "4e", 0.1786, 0.1227, 0.9539], ["O", "4e", 0.2314, 0.7416, 0.7147], ["O", "4e", 0.2456, 0.0082, 0.7148], ["O", "4e", 0.2581, 0.2268, 0.7149], ["O", "4e", 0.2682, 0.5314, 0.7064], ["O", "4e", 0.4701, 0.612, 0.5428], ["O", "4e", 0.4976, 0.1403, 0.5181]], "relaxed_in": "r²SCAN+U (U = 2.3 eV on Co)", "starting_structure": "a calculated one from the Materials Project"}, "values": {"refractive_index_at_long_wavelengths": 1.76, "electronic_permittivity": 3.1, "refractive_index_at_589_nm": 1.78, "refractive_index_at_589_nm_by_polarisation": {"along b": 1.77, "at 4° from a": 1.78, "nearly perpendicular to the ab plane": 1.8}, "birefringence_at_long_wavelengths": 0.027, "birefringence_at_589_nm": 0.029, "abbe_number": 47, "onset_of_direct_absorption_at_1_per_μm_eV": 4.81, "onset_above_band_gap_eV": 0.57, "onset_of_direct_absorption_at_10_per_μm_eV": 5.98, "direct_absorption_at_589_nm_per_μm": 0, "efficiency_of_an_ideal_solar_cell_0.5_μm_thick_by_direct_absorption_percent": 0.0}, "ground_state": {"method": "r²SCAN+U", "program": "dft", "energy_above_hull_meV_per_atom": 0, "magnetic_order": "antiferromagnetic", "kind_of_order_is_decided_in_this_method": false}, "notes_on_the_results": {"notes": ["Every transition is moved up by 0.93 eV, which makes the least direct gap 4.24 eV, as in HSE06. That is also its band gap.", "The transition across r²SCAN+U's least direct gap, at Γ, is forbidden or nearly so: its Kane energy 2|p|²/m is under 0.01 eV. The first transition at that point whose mean Kane energy is 1 eV or more lies 1.47 eV higher.", "Direct absorption that is under 1 per μm, but can still matter in a thick piece, begins at the least direct gap of 4.24 eV.", "Some polarisation reaches 1 per μm at 4.65 eV, and at 5.28 eV all of them do, a spread of 0.63 eV. The first polarisation lies along b and the last at 14° from a, 90° apart. In between, the strongest absorption falls back to 0.74 per μm, at 4.76 eV.", "Up to 11 eV, the mean ε₂, smoothed by 0.1 eV, has a peak of 2.1 at 8.1 eV.", "The remaining notes are on the crystal's structure and ground state.", "The magnetic order is undecided, since the lowest states are too close to rank with confidence."]}, "run_times": {"this_property": ["HSE06 single point with band energies (76 atoms, 8 k-points, bands at 5 k-points, spin-polarised): 4.2 min on 32 vCPUs (Intel Xeon).", "r²SCAN+U single point with independent-particle optics (76 atoms, 48 k-points, 526 bands, k·p interpolation between the k-points, spin-polarised): 12 min on 16 vCPUs (Intel Xeon).", "r²SCAN+U single point with independent-particle optics (76 atoms, 48 k-points, 1 k-point for the optics, 168 empty bands, spin-polarised): 36 min on 16 vCPUs (Intel Xeon).", "Together these used 15 vCPU-hours."]}}